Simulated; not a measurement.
{"formula": "Zr6VBi2", "space_group": "P-62m", "property": "orbital make-up of the electronic states", "method": {"name": "r²SCAN, with Löwdin's projections of the states", "program": "our DFT code", "known_error": "In our tests on 61 crystals, our DFT code and VASP agreed within 0.05 eV on a centre and 1 point on a share nine times in ten, but another choice of orbitals often changes a share by 10 to 60% of itself, and typically moves a centre by 0.1 eV, or by 0.3 for an early metal's d and 0.7 for a metal's p."}, "notes": ["Our DFT code projects the states on free atoms' orbitals, made orthogonal by Löwdin's method, and our own script averages over energy, so counts and shares are approximate.", "A shell's centre is the mean energy of the middle 80% of its filled states, over all its element's atoms, and its marks are the means around their 10% and 90% points. Its count includes its share of the bonds, so a formally empty shell has one too.", "Energies are from the Fermi level, and states are counted down to −17 eV. A shell may have gaps between its marks, so its centre is a mean and needn't be a level. Weight in a distant band can pull a mark far out, and the centre too.", "Densities of states are of both spins, and are converged to about 5%, except beside narrow peaks and in dips. Those at the Fermi level are averaged over about 0.1 eV, so beside a steep edge they take in its tail.", "The rest of the states lies in shells that aren't named, such as most elements' outer s, or in no orbital, as between the atoms. Most metals' empty p shells aren't projected on, so their neighbours' counts and shares take in part of that weight.", "These states are calculated without spin–orbit coupling, which would split Bi 6p.", "The remaining notes are on the crystal's structure and ground state.", "r²SCAN can give a metal moments that are too large, or that the real one lacks, and can choose the wrong order."], "caution": "The crystal's structure or ground state is in some doubt; see the notes after the results.", "structure": {"cell": {"a": 7.901, "c": 3.803}, "sites": [["Zr", "3f", 0.3918, 0, 0], ["Zr", "3g", 0.7601, 0, 0.5], ["V", "1a", 0, 0, 0], ["Bi", "2d", "1/3", "2/3", 0.5]], "relaxed_in": "r²SCAN", "starting_structure": "a calculated one from the Open Quantum Materials Database"}, "values": {"filled_shells": {"Zr 4d": {"electrons_per_atom": 3.1, "centre_eV": -1.63, "lower_mark_eV": -3.9, "upper_mark_eV": -0.4}, "V 3d": {"electrons_per_atom": 3.9, "centre_eV": -1.53, "lower_mark_eV": -2.3, "upper_mark_eV": -0.5}, "Bi 6s": {"electrons_per_atom": 1.6, "centre_eV": -11.79, "lower_mark_eV": -12.3, "upper_mark_eV": -9.9}, "Bi 6p": {"electrons_per_atom": 3.7, "centre_eV": -3.52, "lower_mark_eV": -4.9, "upper_mark_eV": -1.5}}, "states_at_the_fermi_level_per_eV_per_atom": 0.7, "mean_states_per_eV_per_atom_in_ranges_from_the_fermi_level": {"−1.5 to 0 eV": 0.98, "−0.3 to 0 eV": 0.64, "0 to 0.3 eV": 0.77, "0 to 1.5 eV": 0.87}, "shares_at_the_fermi_level_percent": {"Zr 4d": 76, "V 3d": 14, "Bi 6p": 3, "the rest": 7}, "states_at_the_fermi_level_per_eV_per_atom_of_its_element": {"Zr 4d": 0.8, "V 3d": 0.89, "Bi 6s": 0.005, "Bi 6p": 0.081}}, "ground_state": {"method": "r²SCAN", "program": "our DFT code", "energy_above_hull_meV_per_atom": 0, "magnetic_order": "antiferromagnetic"}, "notes_on_the_results": {"notes": ["Within 1.5 eV of the Fermi level the density of states, per eV and atom and averaged over about 0.1 eV, is highest (1.42) at the lower end of that range. Within 1.5 eV of the Fermi level it is lowest (0.60) at −0.15 eV.", "The remaining notes are on the crystal's structure and ground state.", "In its magnetic order, a distortion strains the crystal by up to 0.8% and shifts atoms by up to 0.08 Å, which is averaged out in the structure that is given."]}, "run_times": {"this_property": ["Our DFT code, r²SCAN single point with density of states (18 atoms, 6×6×6 k-mesh, 10×10×10 k-mesh for the density of states, spin-polarised): 5.3 min on 16 vCPUs (AMD EPYC)."]}}